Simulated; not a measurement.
{"formula": "K4RuO5", "space_group": "C2", "property": "phonon spectrum", "method": {"name": "harmonic phonons by finite displacements in r²SCAN", "program": "Our DFT code for the forces and phonopy 4.13 for the interpolation, with our own scripts for the force constants and sums", "known_error": "In our tests of r²SCAN, 11 of 136 crystals with a measured structure had an imaginary mode, and in 7 crystals whose lowest mode was at 20i to 73i cm⁻¹, VASP's lay within 9 cm⁻¹ of it."}, "notes": ["The force constants are from frozen waves at 6 distinct wavevectors, on a superlattice that is at least 11 Å across.", "The LO–TO splitting is from Born charges and ε∞ found by perturbation theory in our DFT code with PBEsol+U, on the crystal as relaxed in PBEsol+U, with a U of 3.5 eV on Ru, so the longitudinal modes and the highest frequency are less sure than the rest.", "The optical frequencies at Γ are without the shift of the longitudinal modes.", "The zone's boundary is listed only where a wave doubles the cell.", "The dispersion's lines are in the reciprocal axes of the conventional cell, and run from Γ up to the wave that doubles the primitive cell. A point with * is interpolated, which is least sure for the lowest branches, and can make a real mode imaginary. At ζ = 0 the longitudinal modes have their shift for that direction.", "A negative frequency is an imaginary one.", "Wavevectors q are in the reciprocal axes of the conventional cell.", "The remaining notes are on the crystal's structure and ground state.", "r²SCAN can choose the wrong magnetic order, or give one to a crystal that really has none."], "caution": "Some of these results are doubtful; see the notes after them.", "values": {"has_imaginary_modes": true, "most_imaginary_frequency_cm-1": -32, "most_imaginary_at": "q = (1/2, 1/2, 0)", "highest_frequency_cm-1": 784, "optical_frequencies_at_gamma_cm-1": [84, 91, 114, 127, 128, 136, 139, 149, 158, 167, 167, 177, 192, 204, 212, 235, 285, 332, 372, 379, 412, 413, 490, 515, 702, 722, 764], "highest_longitudinal_frequency_at_gamma_cm-1": 784, "frequencies_at_zone_boundary_cm-1": {"q = (1/2, 1/2, 0)": [-32, 48, 60, 74, 89, 100, 106, 121, 129, 138, 155, 159, 171, 173, 187, 197, 212, 221, 235, 298, 336, 381, 387, 412, 418, 495, 522, 715, 740, 779], "q = (1/2, 1/2, 1/2)": [-24, 66, 79, 84, 87, 94, 109, 114, 128, 142, 144, 158, 163, 177, 184, 196, 210, 227, 234, 297, 332, 383, 387, 412, 422, 514, 531, 712, 739, 778], "q = (0, 0, 1/2)": [34, 46, 77, 80, 91, 102, 120, 121, 126, 135, 152, 157, 173, 179, 185, 189, 209, 217, 234, 283, 331, 373, 385, 417, 423, 512, 523, 726, 750, 764], "q = (1, 0, 0)": [47, 58, 77, 88, 96, 103, 109, 114, 126, 137, 148, 150, 161, 181, 186, 192, 204, 223, 237, 282, 338, 373, 386, 411, 425, 518, 542, 730, 736, 765], "q = (1, 0, 1/2)": [50, 55, 66, 83, 94, 106, 112, 114, 121, 142, 149, 161, 167, 167, 193, 197, 206, 216, 235, 286, 336, 374, 381, 413, 425, 543, 560, 715, 724, 764]}, "dispersion_cm-1": {"(ζ, 0, 0)": {"ζ = 0": [0, 0, 0, 91, 91, 114, 127, 130, 136, 139, 149, 162, 167, 172, 177, 197, 204, 223, 235, 291, 332, 375, 392, 412, 417, 505, 515, 722, 754, 764], "ζ = 1/2*": [36, 46, 67, 79, 95, 107, 115, 124, 131, 138, 144, 146, 161, 180, 191, 195, 206, 221, 236, 287, 333, 375, 387, 412, 422, 506, 530, 725, 745, 765], "ζ = 1": [47, 58, 77, 88, 96, 103, 109, 114, 126, 137, 148, 150, 161, 181, 186, 192, 204, 223, 237, 282, 338, 373, 386, 411, 425, 518, 542, 730, 736, 765]}, "(0, ζ, 0)": {"ζ = 0": [0, 0, 0, 84, 98, 114, 128, 130, 138, 139, 158, 166, 167, 172, 192, 196, 209, 212, 235, 285, 345, 372, 379, 413, 413, 490, 515, 702, 745, 784], "ζ = 1/2*": [-29, 57, 65, 72, 95, 96, 110, 125, 132, 133, 152, 155, 160, 177, 185, 197, 214, 225, 237, 297, 341, 376, 387, 412, 418, 494, 522, 713, 742, 781], "ζ = 7/12*": [-30, 61, 64, 79, 94, 95, 108, 120, 131, 138, 152, 154, 162, 174, 185, 197, 212, 226, 237, 296, 340, 376, 387, 412, 420, 498, 526, 718, 740, 778], "ζ = 1": [47, 58, 77, 88, 96, 103, 109, 114, 126, 137, 148, 150, 161, 181, 186, 192, 204, 223, 237, 282, 338, 373, 386, 411, 425, 518, 542, 730, 736, 765]}, "(0, 0, ζ)": {"ζ = 0": [0, 0, 0, 89, 91, 116, 127, 131, 136, 139, 149, 159, 167, 169, 177, 204, 212, 218, 235, 289, 332, 372, 389, 412, 421, 515, 515, 722, 748, 764], "ζ = 1/24*": [-5, 6, 13, 88, 92, 115, 127, 131, 136, 139, 149, 159, 165, 171, 177, 204, 212, 218, 235, 289, 332, 372, 389, 413, 421, 514, 516, 722, 748, 764], "ζ = 1/4*": [24, 32, 61, 79, 88, 109, 119, 131, 133, 141, 149, 154, 163, 178, 183, 202, 210, 215, 235, 286, 331, 373, 387, 416, 421, 513, 520, 724, 749, 764], "ζ = 1/2": [34, 46, 77, 80, 91, 102, 120, 121, 126, 135, 152, 157, 173, 179, 185, 189, 209, 217, 234, 283, 331, 373, 385, 417, 423, 512, 523, 726, 750, 764]}}, "density_of_states": {"bin_width_cm-1": 40, "percent_of_modes": [2, 9, 14, 14, 14, 10, 0, 3, 3, 7, 7, 0, 3, 3, 0, 0, 0, 2, 5, 3], "percent_imaginary": 1.0}, "mean_frequency_cm-1": null, "zero_point_energy_meV_per_atom": null, "vibrational_entropy_J_per_K_mol_atoms": null, "isochoric_heat_capacity_J_per_K_mol_atoms": null}, "structure": {"cell": {"a": 11.13, "b": 5.617, "c": 7.562, "beta": 130.65}, "sites": [["K", "4c", 0.1199, 0, 0.8308], ["K", "4c", 0.1958, 0.5366, 0.6034], ["Ru", "2a", 0, 0.4814, 0], ["O", "2a", 0, 0.1629, 0], ["O", "4c", 0.0731, 0.4926, 0.824], ["O", "4c", 0.1847, 0.6179, 0.2458]], "relaxed_in": "r²SCAN", "starting_structure": "a calculated one from the Alexandria database"}, "ground_state": {"method": "r²SCAN", "program": "our DFT code", "energy_above_hull_meV_per_atom": 25, "magnetic_order": "antiferromagnetic"}, "notes_on_the_results": {"notes": ["There are imaginary modes at 2 of the 6 wavevectors that were calculated. The lowest calculated mode is 32i cm⁻¹ at q = (1/2, 1/2, 0). It has 52% of its kinetic energy on O and 41% on K. O moves furthest. So the crystal would distort at 0 K, unless zero-point motion prevents it. Heat can make such a structure stable, which harmonic phonons can't show.", "The sums over the modes don't count as values, since they need every mode to be real. With every imaginary mode, which is 1.0% of all, taken as a real one of the same size, the sums over the zone give a mean frequency of 270 cm⁻¹, a zero-point energy of 50.3 meV per atom, and at 298 K an entropy of 28.1 and a heat capacity of 20.9 J/(K·mol of atoms). The lowest gap in the spectrum runs from 227 to 234 cm⁻¹.", "The forces are those of its calculated antiferromagnetic order at 0 K.", "The remaining notes are on the crystal's structure and ground state.", "The crystal's relaxation began in space group I4 with 10 atoms in the primitive cell, and didn't keep that symmetry.", "The crystal lies 25 meV per atom above another structure of this formula, one built by analogy with a form of K₄MoO₅, in space group P-1.", "Without a U, the gap in r²SCAN of a compound with moments on an open d shell can be several times too narrow.", "The ground state leaves out spin–orbit coupling, which is strong on Ru, and can change or remove the moments, and with them the order and any gap."]}, "run_times": {"this_property": ["Our DFT code, r²SCAN single point, 143 runs (spin-polarised): from 18 s (20 atoms, 64 k-points) to 4.5 min (40 atoms, 32 k-points) on 16 vCPUs, summing to 2.6 h.", "Our DFT code, PBEsol+U single point, 4 runs (20 atoms, spin-polarised): from 13 s (16 k-points, light settings) to 33 s (24 k-points) on 4 vCPUs (Intel Xeon), summing to 99 s.", "Our DFT code, PBEsol+U single point (20 atoms, 120 k-points, spin-polarised): 32 s on 16 vCPUs (Intel Xeon).", "Our DFT code, PBEsol+U search for the lowest filling of the orbitals, 2 runs (20 atoms, 9 k-points, spin-polarised, light settings): 22 to 23 s each on 4 vCPUs (Intel Xeon).", "Our DFT code, PBEsol+U relaxation (20 atoms, 24 k-points, spin-polarised, 5 steps): 19 s on 16 vCPUs (Intel Xeon).", "Our DFT code, PBEsol+U single point with band energies, 2 runs (20 atoms, 120 k-points, spin-polarised): 46 s (bands at 29 k-points) and 69 s (bands at 63 k-points) on 16 vCPUs (Intel Xeon).", "Our DFT code, PBEsol+U DFPT permittivity and Born charges with their ground state (20 atoms, 72 k-points, further k-points of its own for the field's response, spin-polarised): 2.6 min on 16 vCPUs (Intel Xeon).", "phonopy, phonon spectrum and thermal properties from given force constants (10 atoms): 5 s on 4 vCPUs (AMD EPYC).", "phonopy, phonon density of states from given force constants (10 atoms): 3 s on 4 vCPUs (AMD EPYC).", "phonopy, phonon dispersion from given force constants (10 atoms): 2 s on 4 vCPUs (AMD EPYC).", "Together these used 43 vCPU-hours."]}}